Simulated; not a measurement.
{"material": "amorphous GeO₂", "defect": "O vacancy", "method": "These results are calculated by density functional theory, in the hybrid HSE06 unless a key names another functional. The film is modelled by 6 periodic cells, with no surface, which were chosen from 11 for a low energy and a wide gap. First the learned potential PET-MAD-S 1.6 quenched them from the melt at about 60 K/ps, with springs to keep hot anions from pairing. r²SCAN then aged each by keeping whichever of over 100 local disturbances lowered it, and r²SCAN+rVV10 relaxed it to zero stress. Plain r²SCAN then relaxed its atoms once more. Each site is a random O atom of a cell. The film only relaxes about the defect, and isn't melted or annealed with it. The search can move the defect by a bond or more, and to another place at each charge. Our plane-wave PAW DFT code relaxed each charge at fixed volume and spin, first in r²SCAN (500 eV) from distorted starts and from the neighbouring charges' structures, and then in HSE06 (450 eV) from the best of those, at the k-point (¼, ¼, ¼), with Γ too for the band edges. Spin–orbit coupling and zero-point motion are left out. Charged cells have Kumagai and Oba's correction, and vertical levels that of Gake et al., both in our own code, with the film's dielectric constants from perturbation theory in r²SCAN, at Γ in one to three of its cells.", "known_error": "In our tests, mostly on vacancies, H and main-group guests in oxides and nitrides, a site's thermodynamic level in HSE06 moved by 0.05 eV in VASP at the same structures (root mean square), by 0.2 in a cell four times as large, and by 0.2 with 60% more starts, which moved a mean of six sites by 0.1. Most hardly moved, and a few by 1 eV or more. Those starts moved HSE06's vertical levels by 0.4 eV, and formation energies in both HSE06 and r²SCAN by 0.2, apart from two sites in Si₃N₄. Where we compared them, HSE06's gaps of such cells lay from about 1.5 eV under measured ones (SiO₂ and AlN) to about 1 over (Nb₂O₅), so whether a level near an edge is in a real film's gap isn't settled.", "check_against_measurements": "In HSE06, eleven vertical levels in amorphous oxides were 0.9 eV from measured absorption, photoemission and detrapping energies (root mean square), which misses our bar of 0.6, though an absorption also has the attraction that these leave out. The error in a change was 1.2 eV, against 2.1 for predicting none. HSE06's thermodynamic levels in two silicate glasses failed against redox potentials in melts: under 80% of pairs were in order, and changes were worse than predicting none. A melt compensates each charge and these cells don't, and the errors follow the defect's charge, by about 1 eV for each unit.", "definitions": "A level is the Fermi level at which two relaxed charges are equal in energy, whatever barrier lies between them. A vertical level keeps the atoms of its first charge, and has no attraction between electron and hole. Each method's edges are its own highest filled and lowest empty levels of the same cell with nothing added. They can be tail states, and they and the film's own traps can lie on the miscoordinated atoms that a fast quench leaves. U is the level at which a charge gains an electron less that at which it loses one. It is given only at sites where every carrier is on or beside the defect, so its mean needn't be the difference of the mean levels. A carrier counts as spread if under about half of it lies in a sphere of 15 atoms' volume. So small a cell can't hold a shallow, hydrogen-like state. A state with no unpaired electron is spin-restricted. Each method has its own state of each charge, which is the lowest that it found, except that one with a spread carrier has to be 0.7 eV lower to count, and one with a carrier trapped elsewhere 0.5 eV. Charges that weren't tried can be lower, as the film itself can trap further carriers. A bond is any contact within 0.45 Å of the covalent radii's sum that no third atom bridges at over 80°. Formation energies have the Fermi level at the method's own valence edge, and exchange atoms with O₂ molecules. They leave out what the glass itself gained, where undoing the defect shows a gain. That as first relaxed is of the vacancy where it was made, with no search.", "charges_tried": ["+2", "+1", "0", "−1", "−2"], "sites": 6, "levels": [{"charges": "+2/+1", "above_valence_edge_in_hse06_ev": {"mean": 2.92, "standard_deviation": 0.58, "sites": 6}, "below_conduction_edge_in_hse06_ev": {"mean": 2.3, "standard_deviation": 0.62, "sites": 6}, "above_valence_edge_by_site_in_hse06_ev": [2.93, 2.14, 3.82, 2.7, 3.28, 2.67], "above_valence_edge_in_r2scan_ev": {"mean": 1.96, "standard_deviation": 0.54, "sites": 6}}, {"charges": "+1/0", "above_valence_edge_in_hse06_ev": {"mean": 2.25, "standard_deviation": 0.3, "sites": 6}, "below_conduction_edge_in_hse06_ev": {"mean": 2.98, "standard_deviation": 0.31, "sites": 6}, "above_valence_edge_by_site_in_hse06_ev": [2.12, 2.62, 2.54, 2.33, 1.87, 2.01], "above_valence_edge_in_r2scan_ev": {"mean": 1.38, "standard_deviation": 0.26, "sites": 6}}, {"charges": "0/−1", "above_valence_edge_in_hse06_ev": {"mean": 5.41, "standard_deviation": 0.54, "sites": 6}, "below_conduction_edge_in_hse06_ev": {"mean": -0.18, "standard_deviation": 0.58, "sites": 6}, "above_valence_edge_by_site_in_hse06_ev": [5.43, 4.97, 6.37, 5.0, 5.03, 5.65], "above_valence_edge_in_r2scan_ev": {"mean": 4.21, "standard_deviation": 0.29, "sites": 5}, "notes_on_hse06": ["At 3 of the 6 sites it lies above the conduction edge, so charge −1 is at best metastable."]}, {"charges": "−1/−2", "above_valence_edge_in_hse06_ev": {"mean": 4.75, "standard_deviation": 0.54, "sites": 6}, "below_conduction_edge_in_hse06_ev": {"mean": 0.48, "standard_deviation": 0.52, "sites": 6}, "above_valence_edge_by_site_in_hse06_ev": [5.1, 4.55, 5.08, 4.65, 5.29, 3.82], "above_valence_edge_in_r2scan_ev": {"mean": 3.72, "standard_deviation": 0.53, "sites": 5}, "notes_on_hse06": ["At 1 of the 6 sites neither charge is the lowest anywhere in the gap.", "At 1 of the 6 sites it lies above the conduction edge, so charge −2 is at best metastable."]}, {"charges": "+2/0", "above_valence_edge_in_hse06_ev": {"mean": 2.59, "standard_deviation": 0.3, "sites": 6}, "below_conduction_edge_in_hse06_ev": {"mean": 2.64, "standard_deviation": 0.35, "sites": 6}, "above_valence_edge_by_site_in_hse06_ev": [2.52, 2.38, 3.18, 2.51, 2.58, 2.34], "above_valence_edge_in_r2scan_ev": {"mean": 1.67, "standard_deviation": 0.29, "sites": 6}}, {"charges": "0/−2", "above_valence_edge_in_hse06_ev": {"mean": 5.08, "standard_deviation": 0.38, "sites": 6}, "below_conduction_edge_in_hse06_ev": {"mean": 0.15, "standard_deviation": 0.4, "sites": 6}, "above_valence_edge_by_site_in_hse06_ev": [5.26, 4.76, 5.72, 4.83, 5.16, 4.74], "above_valence_edge_in_r2scan_ev": {"mean": 4.09, "standard_deviation": 0.35, "sites": 6}, "notes_on_hse06": ["At 1 of the 6 sites it lies above the conduction edge, so charge −2 is at best metastable."]}], "vertical_levels": [{"from_charge": "+1", "to_charge": "+2", "above_valence_edge_in_hse06_ev": {"mean": -0.01, "standard_deviation": 0.63, "sites": 6}, "below_conduction_edge_in_hse06_ev": {"mean": 5.23, "standard_deviation": 0.69, "sites": 6}, "above_valence_edge_by_site_in_hse06_ev": [-0.34, -0.31, 0.89, 0.69, -0.5, -0.48], "notes_on_hse06": ["At 4 of the 6 sites it lies within the valence band."]}, {"from_charge": "+1", "to_charge": "0", "above_valence_edge_in_hse06_ev": {"mean": 4.08, "standard_deviation": 0.58, "sites": 6}, "below_conduction_edge_in_hse06_ev": {"mean": 1.14, "standard_deviation": 0.64, "sites": 6}, "above_valence_edge_by_site_in_hse06_ev": [3.67, 4.09, 4.71, 4.86, 3.57, 3.59]}, {"from_charge": "0", "to_charge": "+1", "above_valence_edge_in_hse06_ev": {"mean": -0.01, "standard_deviation": 0.22, "sites": 6}, "below_conduction_edge_in_hse06_ev": {"mean": 5.23, "standard_deviation": 0.29, "sites": 6}, "above_valence_edge_by_site_in_hse06_ev": [-0.12, -0.22, 0.07, -0.13, -0.04, 0.4], "notes_on_hse06": ["At 4 of the 6 sites it lies within the valence band."]}, {"from_charge": "−1", "to_charge": "0", "above_valence_edge_in_hse06_ev": {"mean": 3.41, "standard_deviation": 0.65, "sites": 6}, "below_conduction_edge_in_hse06_ev": {"mean": 1.82, "standard_deviation": 0.68, "sites": 6}, "above_valence_edge_by_site_in_hse06_ev": [3.66, 2.4, 3.15, 3.34, 3.52, 4.38]}, {"from_charge": "−1", "to_charge": "−2", "above_valence_edge_in_hse06_ev": {"mean": 6.33, "standard_deviation": 0.22, "sites": 5}, "below_conduction_edge_in_hse06_ev": {"mean": -1.09, "standard_deviation": 0.22, "sites": 5}, "above_valence_edge_by_site_in_hse06_ev": [6.59, 6.02, 6.29, 6.29, 6.48, null], "notes_on_hse06": ["At 5 of the 6 sites it lies within the conduction band.", "At 1 of the 6 sites there is no value, as a carrier lay away from the defect, the orbital nearest the gap wasn't the defect's, the changed state wasn't found on it, or a calculation failed. The mean leaves such sites out."]}, {"from_charge": "−2", "to_charge": "−1", "above_valence_edge_in_hse06_ev": {"mean": 3.38, "standard_deviation": 0.29, "sites": 6}, "below_conduction_edge_in_hse06_ev": {"mean": 1.84, "standard_deviation": 0.29, "sites": 6}, "above_valence_edge_by_site_in_hse06_ev": [3.53, 3.31, 3.88, 3.19, 3.33, 3.06]}], "u_by_charge_in_hse06_ev": {"+1": {"mean": -0.67, "standard_deviation": 0.69, "sites": 6}, "0": {"mean": 3.16, "standard_deviation": 0.57, "sites": 6}, "−1": {"mean": -0.66, "standard_deviation": 0.76, "sites": 6}}, "neutral_formation_energy_as_first_relaxed_in_hse06_ev": {"mean": 3.05, "standard_deviation": 0.36, "sites": 6}, "neutral_formation_energy_as_first_relaxed_in_r2scan_ev": {"mean": 3.15, "standard_deviation": 0.33, "sites": 6}, "states_in_hse06": [{"charge": "+2", "sites_where_it_is_the_lowest_of_the_charges_tried_somewhere_in_the_gap": 6, "sites_by_unpaired_electrons": {"0": 6}, "formation_energy_in_hse06_ev": {"mean": -2.32, "standard_deviation": 0.77, "sites": 6}, "formation_energy_in_r2scan_ev": {"mean": -0.36, "standard_deviation": 0.72, "sites": 6}}, {"charge": "+1", "sites_by_where_its_carriers_lie": {"on or beside the defect": 6}, "sites_where_it_is_the_lowest_of_the_charges_tried_somewhere_in_the_gap": 1, "sites_by_unpaired_electrons": {"1": 6}, "sites_by_element_with_most_spin": {"Ge": 6}, "formation_energy_in_hse06_ev": {"mean": 0.6, "standard_deviation": 0.39, "sites": 6}, "formation_energy_in_r2scan_ev": {"mean": 1.59, "standard_deviation": 0.36, "sites": 6}}, {"charge": "0", "sites_by_where_its_carriers_lie": {"on or beside the defect": 6}, "sites_where_it_is_the_lowest_of_the_charges_tried_somewhere_in_the_gap": 6, "sites_by_unpaired_electrons": {"0": 6}, "formation_energy_in_hse06_ev": {"mean": 2.85, "standard_deviation": 0.31, "sites": 6}, "formation_energy_in_r2scan_ev": {"mean": 2.98, "standard_deviation": 0.28, "sites": 6}}, {"charge": "−1", "sites_by_where_its_carriers_lie": {"on or beside the defect": 6}, "sites_where_it_is_the_lowest_of_the_charges_tried_somewhere_in_the_gap": 1, "sites_by_unpaired_electrons": {"1": 6}, "sites_by_element_with_most_spin": {"Ge": 6}, "formation_energy_in_hse06_ev": {"mean": 8.25, "standard_deviation": 0.33, "sites": 6}, "formation_energy_in_r2scan_ev": {"mean": 7.25, "standard_deviation": 0.06, "sites": 5}}, {"charge": "−2", "sites_by_where_its_carriers_lie": {"on or beside the defect": 6}, "sites_where_it_is_the_lowest_of_the_charges_tried_somewhere_in_the_gap": 4, "sites_by_unpaired_electrons": {"0": 6}, "formation_energy_in_hse06_ev": {"mean": 13.0, "standard_deviation": 0.7, "sites": 6}, "formation_energy_in_r2scan_ev": {"mean": 11.15, "standard_deviation": 0.62, "sites": 6}}], "film": {"cells": 6, "atoms_in_a_cell": {"Ge": 36, "O": 72}, "atoms_of_all_its_cells_by_number_of_bonds_in_r2scan": {"Ge": {"4": 215, "5": 1}, "O": {"2": 431, "3": 1}}, "density_in_r2scan_rvv10_g_per_cm3": 3.62, "static_dielectric_constant_in_r2scan": 5.36, "electronic_dielectric_constant_in_r2scan": 2.6, "gap_in_hse06_ev": 5.22, "gap_in_r2scan_ev": 3.94, "cells_found_to_trap_one_hole_stably_with_nothing_added_in_hse06": "6 of 6", "level_of_that_hole_above_valence_edge_in_hse06_ev": {"mean": 0.5, "standard_deviation": 0.11, "sites": 6}, "cells_found_to_trap_one_electron_stably_with_nothing_added_in_hse06": "1 of 6"}, "run_times": ["a batch of r²SCAN relaxations in our DFT code, 210 runs (107 to 108 atoms): 17 to 1,822 s each on 16 vCPUs (AMD EPYC, Intel Xeon).", "a batch of r²SCAN single points in our DFT code, 6 runs (108 atoms): 11 to 20 s each on 16 vCPUs (AMD EPYC).", "a batch of HSE06 relaxations in our DFT code, 45 runs (2 to 108 atoms): 22 to 1,402 s each on 16 vCPUs (AMD EPYC).", "a batch of HSE06 single points in our DFT code, 12 runs (107 to 108 atoms): 38 to 4,253 s each on 16 vCPUs (AMD EPYC, Intel Xeon)."]}